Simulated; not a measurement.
{"formula": "Pd3Pt2Cu3", "space_group": "Immm", "property": "electric field gradients and quadrupole couplings", "method": {"name": "r²SCAN", "program": "our DFT code", "known_error": "These runs use's own PAW data, which differ from the ground state's."}, "notes": ["The gradients are for atoms at rest. Vzz is the tensor's principal value of largest size. A coupling is the size of eQVzz/h, for the isotope's tabulated quadrupole moment Q (Stone, IAEA, INDC(NDS)-0833, 2021). A site's number counts its element's sites in the structure's order.", "Spin–orbit coupling is left out, which can move the gradients at and beside Pt. In our tests it moved some heavy elements' by next to nothing, and Bi's in Bi₂Se₃ by over half.", "We haven't compared a gradient at Pt with measurement, so the known error doesn't cover it."], "caution": "Some of these results are doubtful; see the notes after them.", "values": {"sites": {"Pd1": {"Vzz_1e21_V_per_m2": -1.21, "asymmetry": 0.04, "isotope": "105Pd", "quadrupole_coupling_size_MHz": 19.3, "highest_NQR_line_MHz": 5.79}, "Pd2": {"Vzz_1e21_V_per_m2": 0.72, "asymmetry": 0.99, "isotope": "105Pd", "quadrupole_coupling_size_MHz": 11.5, "highest_NQR_line_MHz": 3.05}, "Pt": {"Vzz_1e21_V_per_m2": 1.36, "asymmetry": 0.12, "Vzz_axis": "along b"}, "Cu1": {"Vzz_1e21_V_per_m2": 1.17, "asymmetry": 0.43, "isotope": "63Cu", "quadrupole_coupling_size_MHz": 6.2, "highest_NQR_line_MHz": 3.19}, "Cu2": {"Vzz_1e21_V_per_m2": -0.7, "asymmetry": 0.17, "isotope": "63Cu", "quadrupole_coupling_size_MHz": 3.73, "highest_NQR_line_MHz": 1.87}}}, "structure": {"cell": {"a": 3.683, "b": 3.884, "c": 15.488}, "sites": [["Pd", "2a", 0, 0, 0], ["Pd", "4j", 0.5, 0, 0.3797], ["Pt", "4i", 0, 0, 0.2461], ["Cu", "2c", 0.5, 0.5, 0], ["Cu", "4j", 0.5, 0, 0.1224]], "relaxed_in": "r²SCAN", "starting_structure": "a calculated one from the Alexandria database"}, "ground_state": {"method": "r²SCAN", "program": "our DFT code", "energy_above_hull_meV_per_atom": 26, "magnetic_order": "none"}, "notes_on_the_results": {"notes": ["At Pt, a coarser mesh of k-points changes the gradient by 6%.", "By Löwdin's projections in our DFT code, Pt's d orbitals hold 9.05 electrons, and dxy + dx²−y² − (dxz + dyz)/2 − dz² is +0.10, with z along the axis of Vzz. These counts move charge from anions to cations, so they compare only between sites with like neighbours, and to about 0.03 electron. A positive imbalance makes Vzz more positive, but uneven p orbitals, which aren't counted, often outweigh it.", "The gradient at Pd1, Pd2 and Pt is what is left of large parts that cancel. In our repeats of gradients over 0.3 × 10²¹ V/m² that passed our other checks, our DFT code's and VASP's sizes differed by over a quarter at 3 of 36 sites of Pd.", "At Pd1, Pd2, Cu1 and Cu2, a coarser mesh of k-points may change the gradient by up to a quarter, or by 0.04 × 10²¹ V/m² where it is small.", "Where the asymmetry is near 1, Vzz's sign and axis say little."]}, "run_times": {"this_property": ["Our DFT code, r²SCAN single point with electric field gradients (8 atoms, 4,096 k-points): 23 s on 16 vCPUs (Intel Xeon).", "Our DFT code, r²SCAN single point with electric field gradients on a coarser k-mesh as a check (8 atoms, 1,728 k-points): 61 s on 4 vCPUs (Intel Xeon).", "Our DFT code, r²SCAN single point (8 atoms, 800 k-points): 46 s on 4 vCPUs (AMD EPYC).", "Together these used 13 vCPU-minutes."]}}